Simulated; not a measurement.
{"formula": "RbYPuCl6", "space_group": "P-31c", "property": "band gap", "method": {"name": "HSE06, without phonons or spin–orbit coupling", "program": "dft", "known_error": "We have no test on such magnets, and in our tests on four magnetic dioxides of actinides HSE06 missed the measured gap by 0.3 eV on average."}, "notes": ["Spin–orbit coupling, which is left out, splits the 5f bands of plutonium, and may change this gap markedly.", "HSE06 with spin–orbit coupling isn't set up here for magnets.", "The remaining notes are on the crystal's structure and ground state.", "A partly filled 5f shell has several states in r²SCAN, and a calculation can end in one that is up to 0.1 eV per atom above the lowest, with another gap and another ranking of the magnetic orders.", "r²SCAN puts the filled 5f levels of plutonium too high and the empty ones too low, so the real gap may be much wider than r²SCAN's, as it was by 1.5 to 2 eV in our tests of three dioxides.", "The ground state's two gaps alone don't show whether spin–orbit coupling has inverted the bands.", "r²SCAN+rVV10 can choose the wrong magnetic order, or give one to a crystal that really has none."], "caution": "The crystal's structure or ground state is in some doubt; see the notes after the results.", "values": {"band_gap_eV": 1.78, "gap_type": "direct", "valence_top_at": "M", "conduction_bottom_at": "M", "least_direct_gap_eV": 1.78, "band_gap_with_spin_orbit_eV": null}, "structure": {"cell": {"a": 7.22, "c": 13.25}, "sites": [["Rb", "2b", 0, 0, 0], ["Y", "2c", "1/3", "2/3", 0.25], ["Pu", "2d", "2/3", "1/3", 0.25], ["Cl", "12i", 0.0199, 0.3827, 0.1346]], "relaxed_in": "r²SCAN+rVV10", "starting_structure": "a calculated one from the Alexandria database"}, "ground_state": {"method": "r²SCAN+rVV10", "program": "dft", "energy_above_hull_meV_per_atom": 64, "band_gap_eV": 0.7, "band_gap_with_spin_orbit_eV": 0.44, "magnetic_order": "ferromagnetic", "kind_of_order_is_decided_in_this_method": false}, "notes_on_the_results": {"notes": ["Both edges belong to the majority spin.", "The valence bands are as high at Γ, to within 0.01 eV.", "The remaining notes are on the crystal's structure and ground state.", "The ground state's moments on plutonium are the spins alone, without the orbital moments that spin–orbit coupling brings. The real moments on plutonium, and their order, may be quite different, or they may vanish.", "The magnetic order is undecided, since the lowest states are too close to rank with confidence. The spins lie 7.2 Å or more apart and hardly couple, so they would be paramagnetic at all but the lowest temperatures."]}, "run_times": {"this_property": ["HSE06 single point with band energies (18 atoms, 18 k-points, bands at 3 k-points, spin-polarised): 7.5 min on 16 vCPUs (Intel Xeon).", "HSE06 single point with band energies (18 atoms, 18 k-points, bands at 3 k-points, spin-polarised): 5.3 min on 32 vCPUs (Intel Xeon).", "PBEsol+U single point, 2 runs (18 atoms, 2×2×2 k-mesh, spin-polarised): 21 to 28 s each on 4 vCPUs (Intel Xeon).", "PBEsol+U search for the lowest filling of the orbitals (18 atoms, 2×2×2 k-mesh, spin-polarised, light settings): 60 s on 4 vCPUs (Intel Xeon).", "Together these used 4.9 vCPU-hours."]}}